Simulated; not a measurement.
{"material": "amorphous Dy₂Si₂O₇ on SiGe₃", "family": "amorphous insulators on silicon, germanium and other cubic channels", "design": {"channel": "SiGe3", "host": "Dy", "guest": "Si", "share": 0.5, "nitrogen": 0}, "what": "one cell of amorphous Dy₂Si₂O₇", "formula": "Dy20O70Si20", "method": "Quenched from the melt with the learned potential PET-MAD, which also gave the vibrations, and relaxed with its cell in r²SCAN (our DFT code). The gap with vibrations is from one snapshot, so its difference from the gap at rest is noisy. A gap is at Γ. It passes over one filled level for every 20 anions, and up to as many empty ones that are spread over fewer than ten atoms. The optical permittivity is from r²SCAN in VASP.", "check_against_measurements": {"summary": "This method failed its check, against internal photoemission from one group on 12 channels and photoemission from seven groups on silicon. Between channels, a change in the insulator's conduction edge over the channel's valence edge was 0.68 eV off (root mean square), where 0.5 was allowed and predicting no change gives 0.70. A change of insulator was 0.69 eV off for electrons, against 0.64, and 0.87 for holes, against 0.92. Without silica, both were about twice as far off as predicting no change. Against internal photoemission, the conduction edges of insulators other than silica lay 0.5 eV too low on silicon, on average, and 0.5 eV too high on germanium. Barriers for holes were 0.7 eV too high on average, and Al₂O₃'s and HfO₂'s on silicon 0.9 to 2.3 eV too high. Nine of the alloy channels weren't compared, SiGe among them. The channel's gap, which the barrier for electrons subtracts, is unchecked, as are the density, the permittivity and the bonds.", "properties": {}}, "known_limit": "Where our DFT code holds a lanthanide's 4f shell in the core, it uses pslibrary's PAW files with an added f projector. That projector was set by agreement with VASP, so a repeat in VASP isn't wholly independent.", "caveats": ["The learned potential treated Dy as Y. DFT has Dy with its 4f shell in the core, so the edges leave out any 4f levels.", "By our own rule, a cell is partly crystallised if its cations' strongest Bragg peak is over half a perfect crystal's. Glassy ones have 0.15 to 0.4 of it, and some lie between.", "The hybrid's gaps of these glasses can miss those of real films by about 2 eV either way. Silica's is 9.9 eV against a measured 8.9 (Afanas'ev and Stesmans, 2000)."], "quench_ps": 13.8, "partly_crystallised": false, "density_g_cm3": 5.201, "optical_permittivity_zz": 2.893, "gap_ev": {"r2scan": 4.925, "hse06": 6.016, "dielectric_dependent_pbe0": 7.696, "dielectric_dependent_pbe0_with_vibrations": 7.379}, "cations": {"Dy": {"anions_around": 6.65, "median_bond_angstrom": 2.313}, "Si": {"anions_around": 4.0, "median_bond_angstrom": 1.629}}, "largest_force_left_ev_angstrom": 0.06, "structure_from_learned_potential": {"lattice_angstrom": [[11.696, 0.0, 0.0], [0.0, 11.696, 0.0], [0.0, 0.0, 11.696]], "sites_fractional": [["Dy", 0.872, 0.7682, 0.3624], ["O", 0.72, 0.132, 0.7711], ["O", 0.4866, 0.5393, 0.6745], ["Si", 0.6267, 0.3127, 0.5382], ["O", 0.2928, 0.2389, 0.2583], ["Si", 0.7591, 0.3115, 0.3156], ["O", 0.0745, 0.4448, 0.4602], ["O", 0.0615, 0.9272, 0.6399], ["Si", 0.9875, 0.3442, 0.4202], ["O", 0.9328, 0.2844, 0.5346], ["O", 0.2803, 0.3954, 0.0602], ["O", 0.6125, 0.5811, 0.2341], ["O", 0.1518, 0.7296, 0.229], ["Si", 0.0664, 0.2339, 0.8495], ["O", 0.4234, 0.0502, 0.2075], ["Dy", 0.8617, 0.389, 0.6896], ["O", 0.2986, 0.9068, 0.0757], ["Si", 0.2794, 0.2467, 0.6895], ["O", 0.3005, 0.1627, 0.0491], ["O", 0.2794, 0.8626, 0.6252], ["Si", 0.3703, 0.9184, 0.1949], ["O", 0.3715, 0.1493, 0.6751], ["O", 0.282, 0.8961, 0.3028], ["Si", 0.5759, 0.7927, 0.7624], ["O", 0.0744, 0.2609, 0.3483], ["Dy", 0.4546, 0.6669, 0.282], ["O", 0.835, 0.6256, 0.2373], ["Dy", 0.6533, 0.1293, 0.1495], ["O", 0.0173, 0.689, 0.7501], ["Si", 0.3153, 0.862, 0.7632], ["O", 0.4893, 0.3388, 0.544], ["O", 0.492, 0.2427, 0.1282], ["Si", 0.3747, 0.176, 0.1678], ["Dy", 0.5655, 0.4281, 0.1307], ["Si", 0.4197, 0.433, 0.6183], ["O", 0.5066, 0.4394, 0.9534], ["Dy", 0.7214, 0.0325, 0.4386], ["Dy", 0.048, 0.6158, 0.5516], ["O", 0.3554, 0.3644, 0.7239], ["O", 0.1384, 0.8185, 0.4564], ["O", 0.4706, 0.8279, 0.2046], ["O", 0.0011, 0.6469, 0.3832], ["Dy", 0.6196, 0.5041, 0.8222], ["O", 0.9103, 0.7799, 0.558], ["O", 0.7358, 0.157, 0.9862], ["Si", 0.9231, 0.9019, 0.6228], ["Dy", 0.2408, 0.3574, 0.4068], ["O", 0.2106, 0.2421, 0.8165], ["O", 0.7118, 0.3271, 0.186], ["O", 0.6375, 0.6963, 0.837], ["Dy", 0.7606, 0.983, 0.8828], ["Dy", 0.0217, 0.5781, 0.2178], ["O", 0.2959, 0.6835, 0.3955], ["Dy", 0.1291, 0.2961, 0.1415], ["O", 0.5681, 0.9549, 0.5427], ["O", 0.6798, 0.3804, 0.6466], ["Dy", 0.8721, 0.4397, 0.9734], ["O", 0.1883, 0.4637, 0.2439], ["O", 0.0775, 0.1872, 0.9806], ["O", 0.996, 0.7076, 0.071], ["O", 0.4334, 0.7821, 0.7467], ["Si", 0.722, 0.6256, 0.1607], ["Si", 0.3011, 0.4889, 0.1622], ["O", 0.3228, 0.6197, 0.1233], ["O", 0.8436, 0.8915, 0.0426], ["O", 0.1594, 0.6007, 0.9115], ["O", 0.6375, 0.7628, 0.6373], ["O", 0.9976, 0.4198, 0.1063], ["Si", 0.2121, 0.7807, 0.3402], ["Dy", 0.3844, 0.3053, 0.9265], ["O", 0.3313, 0.4846, 0.5252], ["O", 0.1947, 0.2675, 0.584], ["O", 0.7247, 0.5381, 0.0522], ["O", 0.4126, 0.4651, 0.2427], ["O", 0.7577, 0.1725, 0.3209], ["Si", 0.6008, 0.8222, 0.5136], ["O", 0.6391, 0.1745, 0.5454], ["Dy", 0.1935, 0.7364, 0.0399], ["Dy", 0.8327, 0.6856, 0.721], ["O", 0.9898, 0.3492, 0.8389], ["Dy", 0.5411, 0.0835, 0.6913], ["O", 0.2101, 0.6287, 0.6756], ["Dy", 0.3648, 0.6692, 0.5753], ["O", 0.8825, 0.0088, 0.541], ["O", 0.6411, 0.9637, 0.0356], ["O", 0.0232, 0.1414, 0.7574], ["O", 0.7306, 0.345, 0.8732], ["Si", 0.7196, 0.8908, 0.1217], ["O", 0.8125, 0.5324, 0.8196], ["O", 0.6923, 0.7576, 0.1314], ["Si", 0.1458, 0.6668, 0.794], ["O", 0.8887, 0.5455, 0.6054], ["O", 0.6012, 0.9245, 0.7931], ["O", 0.505, 0.7381, 0.462], ["O", 0.7192, 0.9673, 0.2377], ["Si", 0.1711, 0.9166, 0.5505], ["O", 0.2161, 0.7911, 0.8328], ["O", 0.0713, 0.9078, 0.029], ["Dy", 0.2024, 0.0251, 0.9635], ["O", 0.6725, 0.3587, 0.4145], ["O", 0.3273, 0.9796, 0.8268], ["Dy", 0.0446, 0.1347, 0.573], ["O", 0.8812, 0.3767, 0.3349], ["O", 0.8562, 0.8888, 0.7434], ["O", 0.7105, 0.8363, 0.4327], ["Si", 0.9686, 0.843, 0.0982], ["O", 0.949, 0.8679, 0.2316], ["O", 0.5394, 0.2106, 0.8607], ["Si", 0.6786, 0.2175, 0.8736], ["O", 0.1855, 0.0401, 0.5011]]}, "structure_after_r2scan": {"lattice_angstrom": [[11.666, -0.044, 0.04], [-0.044, 11.971, -0.112], [0.04, -0.112, 11.275]], "sites_fractional": [["Dy", 0.8799, 0.7652, 0.3631], ["O", 0.7095, 0.1323, 0.7523], ["O", 0.5, 0.5307, 0.6898], ["Si", 0.6203, 0.3005, 0.5082], ["O", 0.2945, 0.2437, 0.2688], ["Si", 0.7672, 0.3061, 0.2983], ["O", 0.0736, 0.4445, 0.4735], ["O", 0.064, 0.9235, 0.6475], ["Si", 0.9883, 0.3456, 0.4268], ["O", 0.9399, 0.2792, 0.5419], ["O", 0.2771, 0.3978, 0.062], ["O", 0.6086, 0.5913, 0.2418], ["O", 0.1496, 0.7317, 0.2307], ["Si", 0.0621, 0.2294, 0.8552], ["O", 0.4197, 0.0515, 0.2206], ["Dy", 0.8538, 0.3924, 0.6915], ["O", 0.2963, 0.9153, 0.0801], ["Si", 0.277, 0.2501, 0.6904], ["O", 0.3075, 0.1644, 0.053], ["O", 0.2844, 0.8616, 0.6226], ["Si", 0.3751, 0.9211, 0.1982], ["O", 0.3642, 0.1508, 0.6781], ["O", 0.2963, 0.8801, 0.3123], ["Si", 0.5791, 0.7977, 0.7647], ["O", 0.073, 0.2708, 0.3421], ["Dy", 0.4498, 0.6792, 0.2756], ["O", 0.8336, 0.6291, 0.2276], ["Dy", 0.6551, 0.1275, 0.1397], ["O", 0.0211, 0.6901, 0.7593], ["Si", 0.3195, 0.8627, 0.7646], ["O", 0.4883, 0.336, 0.5394], ["O", 0.4985, 0.2389, 0.1466], ["Si", 0.3767, 0.1757, 0.1794], ["Dy", 0.5658, 0.422, 0.1611], ["Si", 0.4301, 0.4306, 0.6253], ["O", 0.5061, 0.4324, 0.98], ["Dy", 0.727, 0.0274, 0.4277], ["Dy", 0.047, 0.6156, 0.5541], ["O", 0.3591, 0.3621, 0.7287], ["O", 0.1333, 0.8151, 0.459], ["O", 0.478, 0.835, 0.1913], ["O", 0.0007, 0.6369, 0.3779], ["Dy", 0.6192, 0.522, 0.8608], ["O", 0.9139, 0.7743, 0.5614], ["O", 0.74, 0.1668, 0.9727], ["Si", 0.9265, 0.8964, 0.6245], ["Dy", 0.2434, 0.3702, 0.4095], ["O", 0.2039, 0.2524, 0.8198], ["O", 0.7375, 0.3297, 0.1594], ["O", 0.6411, 0.7096, 0.8475], ["Dy", 0.7604, 0.992, 0.8714], ["Dy", 0.0203, 0.5825, 0.2008], ["O", 0.2924, 0.6764, 0.4025], ["Dy", 0.1268, 0.3009, 0.1466], ["O", 0.572, 0.9507, 0.5353], ["O", 0.6995, 0.3643, 0.6001], ["Dy", 0.8488, 0.4077, 0.9907], ["O", 0.1822, 0.4724, 0.2459], ["O", 0.0777, 0.1861, 0.9904], ["O", 0.9977, 0.7216, 0.0638], ["O", 0.4358, 0.7811, 0.7516], ["Si", 0.715, 0.6314, 0.1584], ["Si", 0.2978, 0.4948, 0.1636], ["O", 0.3214, 0.6226, 0.1239], ["O", 0.8416, 0.8963, 0.0371], ["O", 0.171, 0.608, 0.9188], ["O", 0.6374, 0.7618, 0.6357], ["O", 0.9912, 0.4175, 0.107], ["Si", 0.2141, 0.7739, 0.3465], ["Dy", 0.3847, 0.3043, 0.9313], ["O", 0.3415, 0.486, 0.5338], ["O", 0.1953, 0.2677, 0.5793], ["O", 0.7079, 0.5377, 0.0511], ["O", 0.4045, 0.4718, 0.2536], ["O", 0.7708, 0.171, 0.3039], ["Si", 0.6043, 0.8207, 0.5085], ["O", 0.6225, 0.1651, 0.5149], ["Dy", 0.1969, 0.7485, 0.0434], ["Dy", 0.838, 0.6817, 0.7394], ["O", 0.9723, 0.3316, 0.8466], ["Dy", 0.532, 0.0799, 0.679], ["O", 0.2128, 0.6317, 0.675], ["Dy", 0.3744, 0.6629, 0.5812], ["O", 0.8869, 0.9987, 0.538], ["O", 0.6421, 0.9676, 0.0267], ["O", 0.0304, 0.1302, 0.7626], ["O", 0.7118, 0.3461, 0.8498], ["Si", 0.7158, 0.8915, 0.115], ["O", 0.8112, 0.5282, 0.8382], ["O", 0.6909, 0.7598, 0.1227], ["Si", 0.151, 0.6705, 0.7986], ["O", 0.8871, 0.55, 0.615], ["O", 0.6, 0.9291, 0.7873], ["O", 0.504, 0.7407, 0.4575], ["O", 0.7115, 0.9694, 0.2344], ["Si", 0.1723, 0.914, 0.5531], ["O", 0.2183, 0.7955, 0.8352], ["O", 0.0716, 0.9182, 0.0294], ["Dy", 0.2034, 0.0306, 0.9638], ["O", 0.6479, 0.342, 0.3698], ["O", 0.3334, 0.9801, 0.827], ["Dy", 0.0461, 0.1304, 0.5718], ["O", 0.8753, 0.3778, 0.3478], ["O", 0.8571, 0.8853, 0.7483], ["O", 0.7149, 0.8319, 0.4249], ["Si", 0.9672, 0.8524, 0.0947], ["O", 0.9456, 0.8751, 0.2339], ["O", 0.5326, 0.2021, 0.863], ["Si", 0.6703, 0.2181, 0.859], ["O", 0.1857, 0.033, 0.4991]]}, "run_times": ["r²SCAN and HSE06 on the channel's crystal in our DFT code (8 atoms): 227 s on 16 vCPUs (AMD EPYC).", "melt, quench and vibrations of the glass with PET-MAD, 6 runs (110 atoms): 1,764 to 3,794 s each on 4 vCPUs (AMD EPYC).", "r²SCAN relaxation of the glass in our DFT code, 6 runs (110 atoms): 126 to 556 s each on 16 vCPUs (AMD EPYC, Intel Xeon).", "levels of the glass in our DFT code, once with HSE06 and twice with dielectric-dependent PBE0, 6 runs (110 atoms): 210 to 660 s each on 16 vCPUs (AMD EPYC, Intel Xeon).", "melt and quench of the insulator on the channel with PET-MAD, 10 runs (225 atoms): 1,137 to 1,587 s each on 16 vCPUs (AMD EPYC).", "r²SCAN relaxation of the stack in our DFT code, 10 runs (225 atoms): 158 to 414 s each on 16 vCPUs (AMD EPYC, Intel Xeon)."]}